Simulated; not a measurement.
{"formula": "LiPbCrO4", "space_group": "Imma", "property": "electric field gradients and quadrupole couplings", "method": {"name": "r²SCAN+U (U = 1 eV on Cr)", "program": "dft", "known_error": "In our tests on 74 crystals, none a known magnet or with a U, 83 quadrupole couplings lay typically 10% from the measured ones, but small ones can be far off, and in four salts with nearly degenerate d orbitals Fe's Mössbauer splittings were mostly 1.6 to 3 times too large."}, "notes": ["The gradients are for atoms at rest. Vzz is the tensor's principal value of largest size. A coupling is the size of eQVzz/h, for the isotope's tabulated quadrupole moment Q (Stone, IAEA, INDC(NDS)-0833, 2021). A site's number counts its element's sites in the structure's order.", "Spin–orbit coupling is left out, which can move the gradients at and beside Pb. In our tests it moved some heavy elements' by next to nothing, and Bi's in Bi₂Se₃ by over half.", "We haven't compared a gradient at Pb with measurement, so the known error doesn't cover it.", "The gradients are those of the magnetic state, whose order, uneven filling of the orbitals or slight distortion can give a site a gradient or an asymmetry that the structure's symmetry forbids. Where it makes a site's atoms differ, the largest is given. An NQR line leaves out the hyperfine field of that order, which would split it.", "The remaining notes are on the crystal's structure and ground state.", "In our tests on oxides, the gap in r²SCAN with a U missed measured ones by 0.5 eV on average, and was about as often too wide as too narrow.", "r²SCAN+U can choose the wrong magnetic order, or give one to a crystal that really has none."], "caution": "Some of these results are doubtful; see the notes after them.", "values": {"sites": {"Li": {"Vzz_1e21_V_per_m2": 0.054, "asymmetry": 0.91, "Vzz_axis": "along b", "isotope": "7Li", "quadrupole_coupling_size_MHz": 0.052, "highest_NQR_line_MHz": 0.029}, "Pb": {"Vzz_1e21_V_per_m2": -21.1, "asymmetry": 0.23}, "Cr": {"Vzz_1e21_V_per_m2": -1.08, "asymmetry": 0.38, "isotope": "53Cr", "quadrupole_coupling_size_MHz": 3.91, "highest_NQR_line_MHz": 2.0}, "O1": {"Vzz_1e21_V_per_m2": 4.9, "asymmetry": 0.39, "isotope": "17O", "quadrupole_coupling_size_MHz": 3.03, "highest_NQR_line_MHz": 0.884}, "O2": {"Vzz_1e21_V_per_m2": -4.18, "asymmetry": 0.7, "isotope": "17O", "quadrupole_coupling_size_MHz": 2.59, "highest_NQR_line_MHz": 0.719}}}, "structure": {"cell": {"a": 5.988, "b": 6.54, "c": 8.726}, "sites": [["Li", "4e", 0, 0.25, 0.6178], ["Pb", "4a", 0, 0, 0], ["Cr", "4c", 0.25, 0.25, 0.25], ["O", "8h", 0, 0.0436, 0.2461], ["O", "8i", 0.2448, 0.25, 0.02]], "relaxed_in": "r²SCAN+U (U = 1 eV on Cr)", "starting_structure": "a calculated one from the Alexandria database"}, "ground_state": {"method": "r²SCAN+U", "program": "dft", "energy_above_hull_meV_per_atom": 104, "magnetic_order": "antiferromagnetic"}, "notes_on_the_results": {"notes": ["Where the asymmetry is near 1, Vzz's sign and axis say little."]}, "run_times": {"this_property": ["r²SCAN+U single point with electric field gradients (28 atoms, 120 k-points, spin-polarised): 51 s on 16 vCPUs (Intel Xeon)."]}}